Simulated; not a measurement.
{"formula": "Li2CaSi", "space_group": "Pmmn", "property": "Bader charges", "method": {"name": "r²SCAN, with Bader's analysis of the density", "program": "our DFT code", "known_error": "In our tests on over 100 crystals, our DFT code's and VASP's mean charges of an element differed by 0.01 e in the median, and by about 0.3 e at most, in perchlorates, where our DFT code's match a calculation with all the electrons."}, "notes": ["A Bader charge is not an oxidation state: in a salt it's usually smaller, and in an alloy it also counts how the atoms share the space.", "Our own script averages the atoms' charges, and gives any maximum of the density on a bond between two like atoms of a non-metal or metalloid to those atoms.", "Electrons between the atoms, as in an electride, count as an atom's unless the density has a maximum there."], "caution": "The crystal's structure or ground state is in some doubt; see the notes after the results.", "values": {"mean_charges_e": {"Li": 0.84, "Ca": 1.34, "Si": -3.03}, "mean_basin_volumes_Å3": {"Li": 4.1, "Ca": 16.6, "Si": 58.3}}, "structure": {"origin_choice": 2, "cell": {"a": 4.579, "b": 5.75, "c": 6.31}, "sites": [["Li", "4e", 0.25, 0.0264, 0.0994], ["Ca", "2a", 0.25, 0.25, 0.5684], ["Si", "2b", 0.25, 0.75, 0.7608]], "relaxed_in": "r²SCAN", "starting_structure": "a calculated one from the Open Quantum Materials Database"}, "ground_state": {"method": "r²SCAN", "program": "our DFT code", "energy_above_hull_meV_per_atom": 0, "magnetic_order": "none"}, "notes_on_the_results": {"notes": ["The remaining notes are on the crystal's structure and ground state.", "Only estimates put some other structures of this formula higher, so one may still be lower. They rest partly on a stored DFT result in our DFT code's r²SCAN+rVV10, shifted by a fit to the scale of our DFT code's r²SCAN, and partly on a structure that a learned potential relaxed, and DFT didn't."]}, "run_times": {"this_property": ["Our DFT code, r²SCAN single point with Bader charges (8 atoms, 560 k-points): 23 s on 4 vCPUs (Intel Xeon)."]}}